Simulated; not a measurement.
{"formula": "SmPtAl", "space_group": "Pnma", "property": "electric field gradients and quadrupole couplings", "method": {"name": "r²SCAN", "program": "our DFT code", "known_error": "These runs use's own PAW data, which differ from the ground state's."}, "notes": ["The gradients are for atoms at rest. Vzz is the tensor's principal value of largest size. A coupling is the size of eQVzz/h, for the isotope's tabulated quadrupole moment Q (Stone, IAEA, INDC(NDS)-0833, 2021).", "Spin–orbit coupling is left out, which can move the gradients at and beside Pt. In our tests it moved some heavy elements' by next to nothing, and Bi's in Bi₂Se₃ by over half.", "We haven't compared a gradient at Pt with measurement, so the known error doesn't cover it.", "In our tests on five metals of lanthanides with 4f in the core, each relaxed in both codes, our DFT code's and VASP's gradients at atoms other than the lanthanide and Pt differed by up to a quarter, and small ones and their asymmetries by more.", "Any hyperfine field from the 4f moments of Sm is left out.", "The remaining notes are on the crystal's structure and ground state.", "Sm is calculated as trivalent, with its 4f electrons held in the core, so their moment and levels are left out. Its PAW file is pslibrary's, regenerated with an added f projector that was set by agreement with VASP.", "The ground state's values with spin–orbit coupling are our DFT code's without it, plus the changes that VASP finds in r²SCAN, since our DFT code can't add it with our PAW files that hold 4f electrons in the core."], "caution": "Some of these results are doubtful; see the notes after them.", "structure": {"cell": {"a": 7.051, "b": 4.463, "c": 7.755}, "sites": [["Sm", "4c", 0.0306, 0.25, 0.1809], ["Pt", "4c", 0.2793, 0.25, 0.8854], ["Al", "4c", 0.1432, 0.25, 0.5657]], "relaxed_in": "r²SCAN", "starting_structure": "a calculated one from the Materials Project"}, "values": {"sites": {"Sm": {"Vzz_1e21_V_per_m2": null}, "Pt": {"Vzz_1e21_V_per_m2": 33.5, "asymmetry": 0.33, "Vzz_axis": "towards a neighbouring Sm"}, "Al": {"Vzz_1e21_V_per_m2": -1.09, "asymmetry": 0.26, "isotope": "27Al", "quadrupole_coupling_size_MHz": 3.86, "highest_NQR_line_MHz": 1.14}}}, "ground_state": {"method": "r²SCAN", "program": "our DFT code", "energy_above_hull_meV_per_atom": 0, "magnetic_order_without_4f_moments": "none"}, "notes_on_the_results": {"notes": ["In 10²¹ V/m², Vzz comes out as +10.5 (asymmetry 0.01) at Sm. That isn't given as a value, since the 4f electrons are frozen as a round shell, which leaves out their own gradient.", "By Löwdin's projections in our DFT code, Pt's d orbitals hold 8.99 electrons, and dxy + dx²−y² − (dxz + dyz)/2 − dz² is −0.01, with z along the axis of Vzz. These counts move charge from anions to cations, so they compare only between sites with like neighbours, and to about 0.03 electron. A positive imbalance makes Vzz more positive, but uneven p orbitals, which aren't counted, often outweigh it.", "The gradient at Pt is what is left of large parts that cancel.", "At Al, a coarser mesh of k-points may change the gradient by up to a quarter, or by 0.04 × 10²¹ V/m² where it is small."]}, "run_times": {"this_property": ["Our DFT code, r²SCAN single point with electric field gradients (12 atoms, 770 k-points): 43 s on 4 vCPUs (Intel Xeon).", "Our DFT code, r²SCAN single point with electric field gradients on a coarser k-mesh as a check (12 atoms, 400 k-points): 67 s on 4 vCPUs (Intel Xeon).", "Our DFT code, r²SCAN single point (12 atoms, 400 k-points): 14 s on 16 vCPUs (AMD EPYC).", "Together these used 11 vCPU-minutes."]}}